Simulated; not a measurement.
{"formula": "GaAs", "crystal": "GaAs", "space_group": "F-43m", "property": "how much a point defect lowers the lattice thermal conductivity", "of": {"defect": "H on As's site", "site": "4c (0.25, 0.25, 0.25)", "charge": 2, "unpaired_electrons": 0, "guest's_distance_from_that_site_in_r²SCAN_Å": 0.74, "masses_amu": {"H": 1.0, "As": 74.9}, "1e20_per_cm3_as_percent_of_the_atoms": 0.23}, "series": ["Defects on As's site in GaAs, at a charge of +2, as scatterers of heat", "H on As's site in GaAs, at each charge, as a scatterer of heat", "H on As's site in different crystals, at a charge of +2, as a scatterer of heat"], "method": {"programs": "VASP 6.6.1 for the forces, phono3py 4.13 for three-phonon scattering and the Boltzmann equation, FourPhonon 1.3 for four-phonon scattering, and our own scripts for the sum over the three lowest branches, isotope scattering (by Tamura's formula), relaxations, force constants and T-matrix", "steps": ["The defect's spin and starting structure were taken from a separate search of ours in VASP, among several structures. By that search's energies in r²SCAN, set against HSE06's band edges, this is its stable charge for Fermi levels from 0 to 0.49 eV above the valence-band top, in a gap of 1.36 eV.", "It was relaxed in r²SCAN in supercells of 64 and 216 sites, and from r²SCAN's structure in HSE06 and in PBEsol in 64, each at that method's own lattice constants, in a uniform background charge. Since one k-point can distort a defect in the small supercell, r²SCAN relaxed it there with 4 symmetric ones, and the force that one alone then leaves was taken out of the other two methods' relaxations. Its distances and stretching constants are given for the large supercell in r²SCAN, and for the small one in the other two.", "In each of those, force constants were calculated for the guest and its first neighbours, and for any far-moved or spin-bearing atoms and their neighbours, by moves of ±0.02 Å, with symmetry used for equivalent atoms. In r²SCAN's small supercell that was done for the nearest 17 atoms, out to about the second neighbours, and every method takes the outer ones' part from there. HSE06 and PBEsol take the change from the small supercell to the large one from r²SCAN. Further out, to about 11 Å, the change in the force constants comes from the defect's strain and the pure crystal's third-order constants.", "Each phonon's rate of scattering is the T-matrix's, which holds to all orders for one defect in an endless crystal (after Mingo and others, 2010). It's averaged over the defect's orientations, multiplied by the concentration, and added to the phonon's other rates. A rate that is given for a frequency is a weighted mean over the phonons within about 12% of it, each scaled to it as the fourth power (or within about 20% and as the square, for the pure crystal's). So near a sharp resonance it can be far from the rate at that very frequency. Mass and bonds interfere, so their separate parts don't add up to the whole. A resonance here is a frequency at which one scattering channel's phase shift rises through an odd multiple of π/2, where that channel scatters as strongly as it can. It may be sharp or very broad, and is counted only if the shift goes on by at least 0.1π before it falls back. The shifts are found with the crystal's spectrum smoothed over about 0.2% of its highest frequency, so a resonance that needs a sharper feature of that spectrum, such as a flat band's edge, isn't counted. In 200 tests on coarser grids of frequencies and wavevectors, 96% gave the same result within 3%. In the others the lowest resonance moved by up to 60%, or was found on only one grid.", "The pure crystal was relaxed in each method, at 0 K and with no thermal expansion. HSE06's was relaxed in r²SCAN with the hybrid's change in the forces and stress added, as found in a supercell of 64 atoms.", "Its harmonic force constants come from moving each atom by ±0.02 Å, in r²SCAN in a supercell of 216 atoms. HSE06's and PBEsol's are those, plus the method's own difference from r²SCAN in 64 atoms. Each supercell has one k-point, away from Γ, and a cutoff of 420 eV. The host's Ga has its d shell in the PAW core. The dipoles' long-range part has VASP's Born charges in PBEsol, and the electronic permittivity in r²SCAN from our DFT code. It's multiplied by 1.01 in HSE06 and 0.88 in PBEsol, as fitted to their distant force constants.", "Its third- and fourth-order constants were fitted to the forces in small, randomly shaken supercells, in r²SCAN and in PBEsol. HSE06 has no fit of its own. It takes r²SCAN's, with the third order multiplied by 1.03, the ratio of the two methods' cubic forces in one shaken supercell.", "The conductivity is the lattice's alone, with three-phonon, four-phonon and natural isotope scattering, and is a mean over directions unless one is named. Relaxation times were summed over a mesh of 29,791 wavevectors, except in the three lowest branches, which our own script summed over 6,000 distinct ones that crowd towards Γ. There the three- and four-phonon rates are interpolated, with the three-phonon ones near Γ calculated on meshes two and four times as fine. For longer waves than were calculated, both are taken to fall as the square of the frequency. What the full solution of the Boltzmann equation adds to the relaxation times' result was taken from a mesh of 9,261 wavevectors, and the tunnelling between branches was added."], "known_error": "This method missed our pass mark against measurements at 300 K. For 11 impurities that give few free carriers, r²SCAN's added thermal resistivity is typically off by a factor of 1.6, either way, where the mark was 1.5. The worst three are off by 2.5 to 3, and the conductivity itself typically by 22%. Of 21 pairs of their samples that differ clearly, 15 are in the right order. A twelfth impurity gave no result. It's much worse for dopants that give free carriers. For five in Si, 3C-SiC and GaN, the measured added resistivity is typically four times r²SCAN's, and can be far more, probably because the carriers' own scattering is left out. So these values aren't those of a crystal with that many free carriers. The change in the force constants is cut off beyond the nearest atoms, in every method alike. Against r²SCAN's own forces for a frozen sound wave, on ten dopants, that put the bonds' part of the scattering off by about 10% in the middle of the acoustic band, and by a typical factor of 1.5 (2.7 at worst) at the lowest frequencies tested, either way. Against published calculations of 12 defects, r²SCAN's added resistivity is within 40% for nine. For three shallow dopants it's about two to four times smaller than theirs, which we haven't explained."}, "results": {"r²SCAN": {"mean_conductivity_at_300_K_without_free_carriers_W_per_m_K": {"pure": 43.2, "1e17 per cm³": 43.0, "1e18 per cm³": 41.3, "1e19 per cm³": 31.8, "1e20 per cm³": 14.9, "1e21 per cm³": 5.21}, "defects_per_cm3_that_lower_it_by": {"a tenth": 2.6e+18, "half": 3.9e+19}, "with_1e20_defects_per_cm3": {"fall_at_300_K_percent": 65, "added_thermal_resistivity_at_300_K_m_K_per_kW": 44, "conductivity_at_300_K_with_part_of_the_scattering_W_per_m_K": {"the change of mass alone": 35.5, "the change of the bonds alone": 14.9}, "other_conductivities_W_per_m_K": {"at 200 K": {"pure": 70.5, "with_defects": 19.4}, "at 400 K": {"pure": 30.7, "with_defects": 12.3}, "at 600 K": {"pure": 19.0, "with_defects": 9.3}, "with boundaries that limit free paths to 20 nm, at 300 K": {"pure": 7.19, "with_defects": 4.48}, "with boundaries that limit free paths to 100 nm, at 300 K": {"pure": 16.6, "with_defects": 6.98}, "with boundaries that limit free paths to 1000 nm, at 300 K": {"pure": 31.2, "with_defects": 9.63}}, "below_which_half_of_the_heat_is_carried_by_relaxation_times_at_300_K": {"frequency_THz": {"pure": 1.8}, "free_path_nm": {"pure": 190}}, "mean_scattering_rates_of_phonons_at_300_K_per_ns": {"0.5 THz": {"by_their_mass_alone": 0.012}, "1 THz": {"by_their_mass_alone": 0.2, "in_the_pure_crystal": 4.8}, "1.5 THz": {"by_their_mass_alone": 1.1, "in_the_pure_crystal": 9.0}, "2 THz": {"by_their_mass_alone": 5.3, "in_the_pure_crystal": 30}, "3 THz": {"by_their_mass_alone": 28, "in_the_pure_crystal": 49}, "4 THz": {"by_their_mass_alone": 11}}}, "lowest_resonance": {"frequency_THz": 3.5}, "the_guest's_neighbours": [{"to": "1 Ga", "distance_Å": 1.62, "stretching_constant_eV_per_Å2": 9.1}, {"to": "3 Ga", "distance_Å": 3.23, "stretching_constant_eV_per_Å2": -0.4}], "As's_neighbours_in_the_pure_crystal": [{"to": "4 Ga", "distance_Å": 2.46, "stretching_constant_eV_per_Å2": 5.9}], "principal_stiffnesses_against_moving_that_atom_alone_eV_per_Å2": {"H": [0.9, 0.9, 10.0], "As in the pure crystal": [11.4, 11.4, 11.4]}}, "HSE06": {"mean_conductivity_at_300_K_without_free_carriers_W_per_m_K": {"pure": 46.9, "1e17 per cm³": 46.7, "1e18 per cm³": 44.8, "1e19 per cm³": 34.4, "1e20 per cm³": 16.0, "1e21 per cm³": 5.61}, "defects_per_cm3_that_lower_it_by": {"a tenth": 2.5e+18, "half": 3.8e+19}, "with_1e20_defects_per_cm3": {"fall_at_300_K_percent": 66, "added_thermal_resistivity_at_300_K_m_K_per_kW": 41, "conductivity_at_300_K_with_part_of_the_scattering_W_per_m_K": {"the change of mass alone": 38.3, "the change of the bonds alone": 15.9}, "other_conductivities_W_per_m_K": {"at 200 K": {"pure": 76.5, "with_defects": 20.8}, "at 400 K": {"pure": 33.4, "with_defects": 13.2}, "at 600 K": {"pure": 20.8, "with_defects": 10.0}, "with boundaries that limit free paths to 20 nm, at 300 K": {"pure": 7.42, "with_defects": 4.6}, "with boundaries that limit free paths to 100 nm, at 300 K": {"pure": 17.3, "with_defects": 7.24}, "with boundaries that limit free paths to 1000 nm, at 300 K": {"pure": 33.3, "with_defects": 10.1}}, "below_which_half_of_the_heat_is_carried_by_relaxation_times_at_300_K": {"frequency_THz": {"pure": 1.8}, "free_path_nm": {"pure": 220}}, "mean_scattering_rates_of_phonons_at_300_K_per_ns": {"0.5 THz": {"by_their_mass_alone": 0.011, "in_the_pure_crystal": 1.9}, "1 THz": {"by_their_mass_alone": 0.18, "in_the_pure_crystal": 4.4}, "1.5 THz": {"by_their_mass_alone": 1.0, "in_the_pure_crystal": 7.9}, "2 THz": {"by_their_mass_alone": 4.8, "in_the_pure_crystal": 27}, "3 THz": {"by_their_mass_alone": 29, "in_the_pure_crystal": 50}, "4 THz": {"in_the_pure_crystal": 70}}}, "lowest_resonance": {"frequency_THz": 3.6}, "the_guest's_neighbours": [{"to": "1 Ga", "distance_Å": 1.61, "stretching_constant_eV_per_Å2": 9.5}, {"to": "3 Ga", "distance_Å": 3.24, "stretching_constant_eV_per_Å2": -0.4}], "As's_neighbours_in_the_pure_crystal": [{"to": "4 Ga", "distance_Å": 2.45, "stretching_constant_eV_per_Å2": 6.1}], "principal_stiffnesses_against_moving_that_atom_alone_eV_per_Å2": {"H": [1.0, 1.0, 10.1], "As in the pure crystal": [11.9, 11.9, 11.9]}}, "PBEsol": {"mean_conductivity_at_300_K_without_free_carriers_W_per_m_K": {"pure": 36.9, "1e17 per cm³": 36.6, "1e18 per cm³": 34.3, "1e19 per cm³": 24.7, "1e20 per cm³": 11.8, "1e21 per cm³": 4.02}, "defects_per_cm3_that_lower_it_by": {"a tenth": 1.5e+18, "half": 2.9e+19}, "with_1e20_defects_per_cm3": {"fall_at_300_K_percent": 68, "added_thermal_resistivity_at_300_K_m_K_per_kW": 58, "conductivity_at_300_K_with_part_of_the_scattering_W_per_m_K": {"the change of mass alone": 31.4, "the change of the bonds alone": 12.6}, "other_conductivities_W_per_m_K": {"at 200 K": {"pure": 61.0, "with_defects": 15.4}, "at 400 K": {"pure": 26.2, "with_defects": 9.71}, "at 600 K": {"pure": 16.1, "with_defects": 7.24}, "with boundaries that limit free paths to 20 nm, at 300 K": {"pure": 6.14, "with_defects": 3.89}, "with boundaries that limit free paths to 100 nm, at 300 K": {"pure": 13.6, "with_defects": 5.78}, "with boundaries that limit free paths to 1000 nm, at 300 K": {"pure": 25.8, "with_defects": 7.49}}, "below_which_half_of_the_heat_is_carried_by_relaxation_times_at_300_K": {"frequency_THz": {"pure": 1.6}, "free_path_nm": {"pure": 250}}, "mean_scattering_rates_of_phonons_at_300_K_per_ns": {"0.5 THz": {"by_their_mass_alone": 0.015, "in_the_pure_crystal": 1.9}, "1 THz": {"by_their_mass_alone": 0.25, "in_the_pure_crystal": 5.0}, "1.5 THz": {"by_their_mass_alone": 1.5, "in_the_pure_crystal": 11}, "2 THz": {"by_their_mass_alone": 7.2}, "3 THz": {"by_their_mass_alone": 33, "in_the_pure_crystal": 70}}}, "lowest_resonance": {"frequency_THz": 1.3}, "the_guest's_neighbours": [{"to": "1 Ga", "distance_Å": 1.64, "stretching_constant_eV_per_Å2": 8.5}, {"to": "3 Ga", "distance_Å": 3.19, "stretching_constant_eV_per_Å2": -0.5}], "As's_neighbours_in_the_pure_crystal": [{"to": "4 Ga", "distance_Å": 2.46, "stretching_constant_eV_per_Å2": 5.9}], "principal_stiffnesses_against_moving_that_atom_alone_eV_per_Å2": {"H": [0.7, 0.7, 9.0], "As in the pure crystal": [10.9, 10.9, 10.9]}}}, "structure": {"host": {"cell_in_Å": {"r²SCAN": {"a": 5.672}, "HSE06": {"a": 5.667}, "PBEsol": {"a": 5.683}}, "sites_in_r²SCAN": [["Ga", "4a", 0.0, 0.0, 0.0], ["As", "4c", 0.25, 0.25, 0.25]], "starting_structure": "a measured one from the Crystallography Open Database"}, "the_guest's_place_in_r²SCAN_as_fractions_of_the_cell": [0.325, 0.325, 0.175], "nearby_atoms_in_r²SCAN_in_Å_from_the_guest_with_x_along_a_and_y_in_the_plane_of_a_and_b": [["H", 0.0, 0.0, 0.0], ["Ga", 0.93, 0.93, -0.93], ["Ga", -2.1, -2.1, -1.27], ["Ga", 1.27, -2.1, 2.1], ["Ga", -2.1, 1.27, 2.1], ["As", 2.39, 2.39, 0.41], ["As", -0.41, 2.39, -2.39], ["As", 2.39, -0.41, -2.39], ["As", -3.28, -0.38, -2.44], ["As", 2.44, -0.38, 3.28], ["As", 2.44, -3.28, 0.38], ["As", -0.38, -3.28, -2.44], ["As", -3.28, 2.44, 0.38], ["As", -0.38, 2.44, 3.28], ["Ga", -1.81, 1.02, -3.85], ["Ga", 3.85, 1.02, 1.81], ["Ga", 3.85, -1.81, -1.02], ["Ga", 1.02, -1.81, -3.85], ["Ga", -1.81, 3.85, -1.02], ["Ga", 1.02, 3.85, 1.81]]}, "notes": {"on all the methods": ["These values are for this defect alone, spread at random, with no clusters or precipitates. The higher concentrations may be far more than the crystal can dissolve.", "A charged defect comes with free carriers or with other defects that balance its charge, and their own scattering is left out, as is any heat that carriers conduct. For a shallow dopant, the free carriers can scatter more than the dopant does.", "The charge's pull on the ions is included only within the supercell. In 16 tests in r²SCAN, carrying it on to 11 Å by Coulomb's law typically raised the added resistivity by about 10% (from −4 to +21%), so it's probably a little low here, unless other charges screen that pull. The rates at the lowest frequencies typically rose by half, and at most nearly threefold, while some others fell. In 56 more tests it moved the lowest resonance by over 10% in about a tenth, and at most by a factor of two.", "In r²SCAN the guest has moved 0.7 Å off the site of the As that it replaces, so it isn't a plain substitution.", "Spin–orbit coupling is left out.", "In r²SCAN, the added resistivity at 1e20 per cm³ changes by 1.3% without the finest mesh of wavevectors, by relaxation times, and by 0.34% if the second neighbours' own force constants come from the strain alone.", "The pure crystal's own force constants and scattering rates were calculated once beforehand, in 113 core-hours, which the runs below leave out.", "VASP prints its BRMIX warning once in a charged cell's first, rough run, since that starts from neutral atoms' density. That one is harmless."], "on r²SCAN": ["The guest is held so loosely that it would move by 0.23 Å (root mean square) along its softest direction at 300 K, against 0.09 Å in the pure crystal. Harmonic force constants describe that poorly, so these values are rough."], "on HSE06": ["The guest is held so loosely that it would move by 0.22 Å (root mean square) along its softest direction at 300 K, against 0.09 Å in the pure crystal. Harmonic force constants describe that poorly, so these values are rough."], "on PBEsol": ["The guest is held so loosely that it would move by 0.29 Å (root mean square) along its softest direction at 300 K, against 0.10 Å in the pure crystal. Harmonic force constants describe that poorly, so these values are rough."]}, "run_times": ["r²SCAN relaxation in VASP, 2 runs (64 to 216 atoms): 539 to 849 s each on 32 vCPUs (AMD EPYC, Intel Xeon).", "r²SCAN relaxation in VASP (64 atoms): 61 s on 16 vCPUs (AMD EPYC).", "r²SCAN force constants in VASP (64 atoms): 1,523 s on 16 vCPUs (AMD EPYC).", "the change in the force constants, and the supercell's stability, 4 runs: 2 to 3 s each on 4 vCPUs (AMD EPYC).", "r²SCAN force constants in VASP, 5 runs (216 atoms): 853 to 2,140 s each on 32 vCPUs (AMD EPYC, Intel Xeon).", "the T-matrix, and the Boltzmann equation in phono3py, 3 runs: 297 to 304 s each on 16 vCPUs (Intel Xeon).", "the scattering's phase shifts, for any resonances, 3 runs: 80 to 85 s each on 16 vCPUs (Intel Xeon).", "HSE06 relaxation in VASP (64 atoms): 467 s on 16 vCPUs (AMD EPYC).", "HSE06 force constants in VASP, 2 runs (64 atoms): 661 to 2,276 s each on 16 vCPUs (AMD EPYC, Intel Xeon).", "PBEsol relaxation in VASP (64 atoms): 114 s on 16 vCPUs (AMD EPYC).", "PBEsol force constants in VASP (64 atoms): 505 s on 16 vCPUs (AMD EPYC)."]}